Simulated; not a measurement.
{"formula": "RbNbSBr4", "space_group": "C2", "property": "band gap", "method": {"name": "HSE06, without phonons or spin–orbit coupling, but for the values that name the coupling", "program": "dft", "known_error": "We have no test on such crystals, and in our tests on other compounds of early transition metals HSE06 was usually wider than the measured gap, mostly an edge of absorption, by 0.4 to 1.0 eV."}, "notes": ["HSE06's band edges were sought on its k-mesh, at points where the ground state's bands lie at or near their edges, and where its own levels pointed to a narrower gap. So a place that symmetry doesn't fix is usually taken from those bands, and is only rough.", "Coordinates of k are in the reciprocal axes of the conventional cell."], "caution": "The crystal's structure or ground state is in some doubt; see the notes after the results.", "values": {"band_gap_eV": 2.59, "gap_type": "indirect", "valence_top_at": "near k = (0.77, 0.43, 0.1)", "conduction_bottom_at": "zone-boundary point k = (1, 0, 0)", "least_direct_gap_eV": 2.73, "least_direct_gap_at": "zone-boundary point k = (1, 0, 0)", "band_gap_with_spin_orbit_eV": 2.53}, "structure": {"cell": {"a": 11.925, "b": 5.242, "c": 7.325, "beta": 110.1}, "sites": [["Rb", "2a", 0, 0, 0], ["Nb", "2b", 0, 0.5869, 0.5], ["S", "2b", 0, 0.9972, 0.5], ["Br", "4c", 0.1493, 0.4931, 0.333], ["Br", "4c", 0.163, 0.4906, 0.8242]], "relaxed_in": "r²SCAN+rVV10", "starting_structure": "a calculated one, made by putting other elements into a structure from the Materials Project or the Crystallography Open Database and relaxing it with the learned potential PET-OMat"}, "ground_state": {"method": "r²SCAN+rVV10", "program": "dft", "energy_above_hull_meV_per_atom": 26, "band_gap_eV": 1.87, "magnetic_order": "none"}, "notes_on_the_results": {"notes": ["The gap with spin–orbit coupling is HSE06's, less the 0.06 eV that the coupling takes from the gap in r²SCAN on this structure.", "The remaining notes are on the crystal's structure and ground state.", "The crystal's strongest bonds, judged by their lengths, formed layers before its relaxation, and now form a three-dimensional network."]}, "run_times": {"this_property": ["HSE06 single point with band energies (7 atoms, 48 k-points, bands at 5 k-points): 25 s on 16 vCPUs (Intel Xeon).", "r²SCAN single point, 2 runs (7 atoms): 10 s (48 k-points) and 21 s (200 k-points) on 4 vCPUs (Intel Xeon).", "r²SCAN single point with band energies, 2 runs (7 atoms, 48 k-points): 13 s (bands at 88 k-points) and 15 s (bands at 29 k-points) on 4 vCPUs.", "r²SCAN+SOC single point with band energies (7 atoms, 48 k-points, with a search for the band edges over many further k-points): 25 s on 16 vCPUs (Intel Xeon).", "Together these used 17 vCPU-minutes.", "Of these, the runs added for a study of the band edges with spin–orbit coupling (methods run: r²SCAN, r²SCAN+SOC) used 11 vCPU-minutes.", "A calculation may also rest on runs that weren't added for it."]}}